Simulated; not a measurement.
{"formula": "Mg2PdGa6", "space_group": "C2/m", "property": "relaxed structure and formation energy", "method": {"name": "r²SCAN", "program": "dft", "known_error": "On alloys and other crystals with few anions or none in our tests, it missed measured formation enthalpies by 0.05 eV per atom and volumes by 1.5% on average. Its competing phases and elements may have used any of our builds. Put on one zero, their energies agreed within 0.13 meV per atom in nine of ten, but about one magnetic run in fifty ended in another state."}, "notes": ["A learned potential took the relaxation's first steps, and DFT finished it. No distortion of lower symmetry was looked for, except any that an order of spins or orbitals brings, so the crystal may be unstable against one.", "The hull is built from a list of measured and predicted phases of these elements, in the same method. Most of those were relaxed by a learned potential and then loosely by DFT, which in a few left the potential's cell as it was.", "In our tests the cohesive energies of 22 transition metals missed by 0.4 eV per atom on average, and a compound carries its elements' errors in proportion.", "The states at the Fermi level are averaged over about 0.1 eV.", "A label such as Ga1 counts that element's sites, in the structure's order.", "The formation energy is relative to hcp Mg, fcc Pd (ferromagnetic in r²SCAN, unlike the real metal; the moments lower that metal by about 10 meV per Pd atom) and α-Ga.", "Our list of phases has no other structure of this formula, so none was compared."], "structure": {"cell": {"a": 9.413, "b": 5.367, "c": 6.252, "beta": 90.08}, "sites": [["Mg", "4i", 0.3348, 0, 0.0892], ["Pd", "2a", 0, 0, 0], ["Ga", "4i", 0.1704, 0, 0.6731], ["Ga", "8j", 0.0863, 0.2561, 0.3289]], "relaxed_in": "r²SCAN", "before_relaxation": {"source": "a calculated one from the Alexandria database", "space_group": "C2/m", "cell": {"a": 10.047, "b": 5.238, "c": 6.29, "beta": 94.38}, "sites": [["Mg", "4i", 0.346, 0, 0.0951], ["Pd", "2a", 0, 0, 0], ["Ga", "4i", 0.1637, 0, 0.6998], ["Ga", "8j", 0.0996, 0.2544, 0.3395]]}}, "values": {"formation_energy_eV_per_atom": -0.209, "energy_above_hull_meV_per_atom": 57, "cohesive_energy_eV_per_atom": 2.94, "band_gap_eV": 0.0, "states_at_fermi_level_per_eV_per_atom": 0.3, "unenhanced_sommerfeld_coefficient_mJ_per_K2_per_mol_of_atoms": 0.7, "density_g_per_cm3": 6.03, "volume_Å3_per_atom": 17.55, "magnetic_order": "none", "dimensions_of_bonding": 3, "is_polar": false, "nearest_neighbours_Å": {"Pd–Ga": 2.6, "Mg–Ga": 3.02}, "neighbours": {"Mg": "9 Ga at 3.02 to 3.10 Å, 3 Pd (2 at 3.15 and 1 at 3.20 Å) and 3 Mg (1 at 3.30 and 2 at 3.32 Å)", "Pd": "6 Ga at 2.60 Å and 6 Mg (4 at 3.15 and 2 at 3.20 Å) [icosahedron]", "Ga1": "1 Pd at 2.60 Å, 6 Ga (2 at 2.64, 2 at 2.67 and 2 at 2.78 Å) and 3 Mg (1 at 3.02 and 2 at 3.07 Å)", "Ga2": "1 Pd at 2.60 Å, 6 Ga at 2.62 to 2.78 Å and 3 Mg (1 at 3.02, 1 at 3.09 and 1 at 3.10 Å)"}, "lowest_mixture_of_other_formulas": [{"formula": "MgPdGa2", "space_group": "Cmcm", "share_of_atoms": 0.444, "formation_energy_eV_per_atom": -0.476, "structure_is_from": "OQMD"}, {"formula": "Mg2Ga5", "space_group": "I4/mmm", "share_of_atoms": 0.389, "formation_energy_eV_per_atom": -0.137, "structure_is_from": "the Materials Project"}, {"formula": "Ga", "share_of_atoms": 0.167}], "energy_above_that_mixture_meV_per_atom": 57}, "notes_on_the_results": {"notes": ["The crystal's structure is within 0.1 Å of space group P-3m1.", "No moments survive from a start with parallel spins."]}, "run_times": {"relaxation_and_ground_state": ["The learned potential PET-MAD, first guess at the structure, which DFT may not use (9 atoms): 14 s on 4 vCPUs (AMD EPYC).", "r²SCAN single point, 3 runs (9 atoms): from 10 s (192 k-points, light settings) to 24 s (192 k-points, spin-polarised, light settings) on 4 vCPUs, summing to 46 s.", "r²SCAN relaxation, 3 runs (9 atoms): from 12 s (245 k-points, 6 steps) to 18 s (576 k-points, 6 steps) on 16 vCPUs (AMD EPYC), summing to 43 s.", "r²SCAN single point with band energies (9 atoms, 300 k-points, bands at 375 k-points): 12 s on 16 vCPUs (AMD EPYC).", "Together these used 19 vCPU-minutes."]}}